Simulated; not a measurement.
{"formula": "WB2", "space_group": "P6_3/mmc", "property": "Bader charges", "method": {"name": "r²SCAN, with Bader's analysis of the density", "program": "our DFT code", "known_error": "In our tests on over 100 crystals, our DFT code's and VASP's mean charges of an element differed by 0.01 e in the median, and by about 0.3 e at most, in perchlorates, where our DFT code's match a calculation with all the electrons."}, "notes": ["Sites are numbered by element in the order of the structure's list, and are given only where an element's atoms differ by 0.05 e or more.", "A Bader charge is not an oxidation state: in a salt it's usually smaller, and in an alloy it also counts how the atoms share the space.", "Our own script averages the atoms' charges, and gives any maximum of the density on a bond between two like atoms of a non-metal or metalloid to those atoms.", "Electrons between the atoms, as in an electride, count as an atom's unless the density has a maximum there.", "The values leave out spin–orbit coupling.", "The remaining notes are on the crystal's structure and ground state.", "A real form can lie above another if it is made at high pressure or temperature. DFT can also misrank two forms, as r²SCAN puts rutile above anatase, and hcp Co above bcc."], "values": {"mean_charges_e": {"W": 1.06, "B": -0.53}, "charges_of_unlike_sites_e": {"B1": -0.58, "B2": -0.63, "B3": -0.46}, "mean_basin_volumes_Å3": {"W": 12.4, "B": 7.5}}, "structure": {"cell": {"a": 3.012, "c": 13.95}, "sites": [["W", "4f", "1/3", "2/3", 0.6355], ["B", "2b", 0, 0, 0.25], ["B", "2c", "1/3", "2/3", 0.25], ["B", "4f", "1/3", "2/3", 0.0233]], "relaxed_in": "r²SCAN", "starting_structure": "a measured one from the Crystallography Open Database"}, "ground_state": {"method": "r²SCAN", "program": "our DFT code", "energy_above_hull_meV_per_atom": 34, "magnetic_order": "none"}, "notes_on_the_results": {"notes": ["The remaining notes are on the crystal's structure and ground state.", "The crystal lies 34 meV per atom above another structure of this formula, one from our own calculations in space group P6_3/mmc too but with its atoms arranged differently."]}, "run_times": {"this_property": ["Our DFT code, r²SCAN single point with Bader charges (12 atoms, 1,024 k-points): 26 s on 4 vCPUs (AMD EPYC)."]}}